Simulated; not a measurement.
{"formula": "Pb2NbO2(SeO3)2Cl", "space_group": "P2_1", "property": "point defect", "of": {"defect": "Nd on Pb's site", "site": ["Pb", "2a", 0.3122, 0.4523, 0.5213]}, "method": {"name": "r²SCAN supercell at one k-point, searched from several starting structures in PBEsol, corrected for its size, and set against HSE06's band edges, with the 4f electrons of Nd held in the core, as many as Nd³⁺ has", "program": "VASP 6.6.1, with our DFT code for the band edges and the permittivity, and pydefect 0.10.1 for the correction", "known_error": "This sort of defect wasn't checked systematically, but donors' levels deeper than 0.1 eV were 0.4 eV from measured ones on average, and anion vacancies' 0.6 eV; any level at which the 4f shell of Nd gains or loses an electron is missing, and so is any charge that needs one; formation energies were 0.5 eV off for Schottky and Frenkel pairs, nearly all in halides, and a like calculation of neutral oxygen vacancies was 0.8 eV off."}, "notes": ["Charges from +1 to −1 were calculated, in a supercell of 56 atoms whose images lie 10.2 Å apart. There, at one mean-value k-point, away from Γ, VASP relaxed eleven defect structures with PBEsol, and then, with r²SCAN, the best at each charge that the defect held. A relaxation stops, often at its first step in the second functional, once it is predicted to gain under 4 meV more in the first or 8 meV in the second, and that gain is counted. One that runs out of steps may have up to 50 meV left. The size correction (after Kumagai and Oba) uses a static permittivity of 13 to 29 by axis. Of two sites it is on the one that is lowest at a charge of +1, by 0.54 eV in PBEsol. Its other charges were started only there, and on another site its levels may differ.", "The competing phases have Nd only as trivalent, so a real phase with another valence could raise the defect's least cost.", "Only the nearest neighbours are listed, so longer bonds may be left out. In such a compound of Nb and Pb, HSE06's gap may be too wide as well as too narrow, and the levels' depths err with it. The edges' error also passes into the formation energies of charged states, and of those with a shallow or localised carrier.", "The remaining notes are on the crystal's structure and ground state.", "The gap in r²SCAN is typically 20 to 30% too narrow, by our tests."], "caution": "Some of these results are doubtful; see the notes after them.", "values": {"host_band_gap_eV": 3.59, "stable_charges": [1], "further_charges_may_be_stable": true, "transition_levels": [], "formation_energy_with_fermi_level_at_valence_band_top_eV": {"+1": -1.65}, "formation_energy_with_fermi_level_in_mid_gap_eV": 0.15, "growth_for_these_energies": {"favours_the_defect": "most", "chemical_potentials_from_elements_at_0_K_eV": {"Nd": -8.44, "Pb": -1.93}, "in_equilibrium_with": ["Cl₂ gas at 1000 K and 1 bar", "elemental Se", "solid Pb₃(SeO₃)₂Cl₂ (structure by analogy)", "solid PbNb₂O₆ from the Materials Project", "solid Nd₂(SeO₃)₃ (structure by analogy)"]}}, "structure": {"cell": {"a": 8.656, "b": 5.429, "c": 10.803, "beta": 112.31}, "sites": [["Pb", "2a", 0.1837, 0, 0.202], ["Pb", "2a", 0.3122, 0.4523, 0.5213], ["Nb", "2a", 0.342, 0.4465, 0.9302], ["Se", "2a", 0.1142, 0.9479, 0.7932], ["Se", "2a", 0.483, 0.4443, 0.2715], ["Cl", "2a", 0.1421, 0.9306, 0.4523], ["O", "2a", 0.0918, 0.3998, 0.2654], ["O", "2a", 0.1262, 0.2184, 0.8807], ["O", "2a", 0.1759, 0.7344, 0.923], ["O", "2a", 0.3185, 0.3815, 0.1267], ["O", "2a", 0.3289, 0.505, 0.7648], ["O", "2a", 0.421, 0.6967, 0.3339], ["O", "2a", 0.4383, 0.2198, 0.3672], ["O", "2a", 0.4695, 0.1415, 0.9637]], "relaxed_in": "r²SCAN", "starting_structure": "a measured one from the Crystallography Open Database"}, "ground_state": {"method": "r²SCAN", "program": "our DFT code", "energy_above_hull_meV_per_atom": 0, "magnetic_order": "none"}, "notes_on_the_results": {"notes": ["Aligned by the mean electrostatic potential, HSE06's valence-band top lies 0.47 eV below r²SCAN's, and its conduction-band bottom 0.40 eV above r²SCAN's, whose gap is 2.73 eV with the supercell's settings. These values leave out spin–orbit coupling, which hardly changes the ground state's gap. Unless it is said below, a deep level stays put while those edges move, so its depth changes by that edge's shift.", "It isn't known whether the defect can turn negative.", "At a charge of +1, it has 6 O at 2.42 to 2.59 Å and 2 Cl at 2.86 to 2.94 Å, where Pb had 6 O at 2.50 to 2.86 Å and 2 Cl at 2.94 to 3.15 Å. At a charge of 0 the defect has the localised electron. 70% of its orbital is on one Nb, with 15% in all on two more Nb nearby. The first Nb's 6 bonds to O, of 1.83 to 2.31 Å, lengthen by between 0.03 and 0.14 Å.", "The following capture's numbers are only for information, and aren't settled, since the energy of one of its two charges isn't. At a charge of 0 the defect can capture a hole from the valence-band top, which frees 3.35 eV. The atoms then move, by 1.5 amu^½ Å in mass-weighted distance, and give 1.35 eV to phonons, so the emission peaks at 2.00 eV. Of that relaxation, 0.33 eV is the correction for the cell's size, mostly for the ions' polarisation beyond it. The motion and its forces are only those within the cell. By the forces that set off that motion, the phonons' mean energy is 96 meV, and so the Huang–Rhys factor is 14. That makes the band 0.85 eV wide at half its height in the cold, and 0.87 eV at 300 K. The two states' parabolas cross 0.74 eV up, which is the classical barrier to capture without light. Any error in HSE06's gap passes into these energies.", "The 4f electrons of Nd are held in the core, so any band edge, level or trapping that they would bring is left out. At a charge of −1 the extra electrons spread widely from each of the search's usual starting structures that settled in PBEsol, whose conduction band lies too low. So four distorted starting structures were relaxed again at a k-point where that band lies 0.33 eV higher. None gave a settled structure with those electrons localised in the gap. A DX centre isn't ruled out.", "An electron traps itself beside it by 0.24 eV, and in the perfect crystal by 0.17 eV, so the defect hardly binds it, and the energy and levels at a charge of 0 aren't counted.", "These numbers aren't settled, and are only for information. With the Fermi level at the valence-band top, the formation energy came out at 1.70 eV at a charge of 0. A localised carrier's energy is from an orbital of the distorted cell without it, and moves with its band edge from r²SCAN to HSE06. Counted from the valence-band top, the runs put the level (+1/0) at 3.35 eV.", "Cl₂ and O₂ are taken as no richer than at 1000 K and 1 bar, and all else is at 0 K. With the Fermi level less than 1.65 eV above the valence-band top its energy is below zero, so it would form until it had pushed the Fermi level back."]}, "run_times": {"this_property": ["Our DFT code, r²SCAN single point (28 atoms, 24 k-points): 23 s on 4 vCPUs (AMD EPYC).", "Our DFT code, r²SCAN single point (28 atoms, 96 k-points): 22 s on 16 vCPUs (AMD EPYC).", "Our DFT code, HSE06 single point with band energies (28 atoms, 30 k-points, bands at 2 k-points): 3.6 min on 32 vCPUs (Intel Xeon).", "Our DFT code, r²SCAN single point with band energies (28 atoms, 50 k-points, bands at 4 k-points): 15 s on 16 vCPUs (AMD EPYC).", "Our DFT code, r²SCAN DFPT Γ-point phonons, permittivity and Born charges with their ground state (28 atoms, 36 k-points, further k-points of its own for the field's response): 2.9 min on 16 vCPUs (AMD EPYC).", "pydefect, finite-size charge corrections, 13 runs: 2 to 3 s each on 4 vCPUs (AMD EPYC), summing to 27 s.", "Its runs, timed or not, include those on the perfect crystal, and any on an element, but not those behind its hull of competing phases."]}}